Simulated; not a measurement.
{"formula": "FrNpS2", "space_group": "P6_3/mmc", "property": "Mössbauer parameters", "of": {"nucleus": "237Np"}, "method": {"name": "r²SCAN+rVV10", "program": "dft", "known_error": "In our tests its isomer shifts missed 6 measured ones by 6 mm/s on average, of a range of 92."}, "notes": ["The parameters are for atoms at rest. They are calculated with harder PAW data than usual. Velocities are for the γ ray of 59.54 keV. The coupling is eQVzz, for the ground level's tabulated quadrupole moment Q of +3886 mb (Stone, IAEA, INDC(NDS)-0833, 2021).", "The isomer shift is against NpAl₂, from the density at the nucleus by a straight line that is fitted to the measured shifts of 6 sites. So few sites, of which only one is in a metal, make the known error itself unsure. The one of Np(VI) was missed by 16 mm/s when it was left out of the fit. We haven't compared this nucleus's calculated couplings with measured ones.", "Spin–orbit coupling is left out, which can move the gradients at and beside Np. In our tests it moved some heavy elements' by next to nothing, and Bi's in Bi₂Se₃ by over half.", "The gradients are those of the magnetic state, whose order, uneven filling of the orbitals or slight distortion can give a site a gradient or an asymmetry that the structure's symmetry forbids.", "The remaining notes are on the crystal's structure and ground state.", "Nearly all the compounds of Fr from which the hull is built are copies of like elements' compounds, so a missing competing phase is likelier than usual.", "A partly filled 5f shell has several states in r²SCAN, and a calculation can end in one that is up to 0.1 eV per atom above the lowest, with another gap and another ranking of the magnetic orders.", "The ground state's moments on neptunium are the spins alone, without the orbital moments that spin–orbit coupling brings. The real moments on neptunium, and their order, may be quite different, or they may vanish.", "r²SCAN puts the filled 5f levels of neptunium too high and the empty ones too low, so the real gap may be much wider than r²SCAN's. Spin–orbit coupling, which is left out, splits the 5f bands of neptunium, and may change the band gap markedly.", "r²SCAN+rVV10 can choose the wrong magnetic order, or give one to a crystal that really has none."], "structure": {"cell": {"a": 4.2, "c": 16.307}, "sites": [["Fr", "2c", "1/3", "2/3", 0.25], ["Np", "2a", 0, 0, 0], ["S", "4f", "1/3", "2/3", 0.5906]], "relaxed_in": "r²SCAN+rVV10", "starting_structure": "a guess, made by putting other elements into another crystal's structure, with its cell estimated from like compounds, by learned potentials and a fit to DFT's volumes"}, "values": {"sites": {"Np": {"isomer_shift_mm_per_s": 23, "quadrupole_coupling_mm_per_s": null}}}, "ground_state": {"method": "r²SCAN+rVV10", "program": "dft", "energy_above_hull_meV_per_atom": 0, "magnetic_order": "antiferromagnetic"}, "notes_on_the_results": {"notes": ["At Np the calculation gives a quadrupole coupling eQVzz of +36.70 mm/s, from Vzz = +18.8 along c and η = 0.04, with Vzz in 10²¹ V/m².", "No quadrupole coupling is given as a value, since the f shell may be partly filled, and this calculation can't be relied on for which of its orbitals are filled.", "No hyperfine field is given, since at Np it usually comes mostly from the 5f electrons' orbital moment, which needs spin–orbit coupling."]}, "run_times": {"this_property": ["r²SCAN+rVV10 single point with electric field gradients, with its SCF unconverged, 2 runs (16 atoms, 40 k-points, spin-polarised, 800 eV cutoff): 10 to 26 min each on 16 vCPUs (Intel Xeon).", "r²SCAN+rVV10 single point with electric field gradients (16 atoms, 40 k-points, spin-polarised, 800 eV cutoff): 20 min on 32 vCPUs (Intel Xeon).", "Together these used 21 vCPU-hours."]}}